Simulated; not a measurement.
{"formula": "Cu3Au4Zn2", "space_group": "C2/m", "property": "orbital make-up of the electronic states", "method": {"name": "r²SCAN, with Löwdin's projections of the states", "program": "our DFT code", "known_error": "In our tests on 61 crystals, our DFT code and VASP agreed within 0.05 eV on a centre and 1 point on a share nine times in ten, but another choice of orbitals often changes a share by 10 to 60% of itself, and typically moves a centre by 0.1 eV, or by 0.3 for an early metal's d and 0.7 for a metal's p."}, "notes": ["Our DFT code projects the states on free atoms' orbitals, made orthogonal by Löwdin's method, and our own script averages over energy, so counts and shares are approximate.", "A shell's centre is the mean energy of the middle 80% of its filled states, over all its element's atoms, and its marks are the means around their 10% and 90% points. Its count includes its share of the bonds, so a formally empty shell has one too.", "In our tests against measurement (in arXiv:1505.05245 and arXiv:2007.11150), r²SCAN put the d states of Zn and Cd 1.6 to 3.2 eV too high.", "Energies are from the Fermi level, and states are counted down to −12 eV, or −17 for Zn 3d. A shell may have gaps between its marks, so its centre is a mean and needn't be a level. Weight in a distant band can pull a mark far out, and the centre too.", "Densities of states are of both spins, and are converged to about 5%, except beside narrow peaks and in dips. Those at the Fermi level are averaged over about 0.1 eV, so beside a steep edge they take in its tail.", "These states are calculated without spin–orbit coupling, which would split Au 5d."], "caution": "Some of these results are doubtful; see the notes after them.", "values": {"filled_shells": {"Cu 3d": {"electrons_per_atom": 9.8, "centre_eV": -2.73, "lower_mark_eV": -4.4, "upper_mark_eV": -2.0}, "Au 5d": {"electrons_per_atom": 9.8, "centre_eV": -5.12, "lower_mark_eV": -6.9, "upper_mark_eV": -3.0}, "Zn 3d": {"electrons_per_atom": 10.0, "centre_eV": -7.82, "lower_mark_eV": -8.1, "upper_mark_eV": -6.6}}, "states_at_the_fermi_level_per_eV_per_atom": 0.24, "mean_states_per_eV_per_atom_in_ranges_from_the_fermi_level": {"−1.5 to 0 eV": 0.3, "−0.3 to 0 eV": 0.24, "0 to 0.3 eV": 0.25, "0 to 1.5 eV": 0.26}, "shares_at_the_fermi_level_percent": {"Cu 3d": 12, "Au 5d": 11, "the rest": 77}, "states_at_the_fermi_level_per_eV_per_atom_of_its_element": {"Cu 3d": 0.084, "Au 5d": 0.061, "Zn 3d": 0.005}}, "structure": {"cell": {"a": 8.409, "b": 3.97, "c": 8.176, "beta": 104.59}, "sites": [["Cu", "2a", 0, 0, 0], ["Cu", "4i", 0.3397, 0, 0.4536], ["Au", "4i", 0.0157, 0, 0.3331], ["Au", "4i", 0.3352, 0, 0.1118], ["Zn", "4i", 0.3209, 0, 0.7672]], "relaxed_in": "r²SCAN", "starting_structure": "a calculated one from the Alexandria database"}, "ground_state": {"method": "r²SCAN", "program": "our DFT code", "energy_above_hull_meV_per_atom": 3, "magnetic_order": "none"}, "notes_on_the_results": {"notes": ["Within 1.5 eV of the Fermi level the density of states, per eV and atom and averaged over about 0.1 eV, is highest (0.42) at the lower end of that range. Within 1.5 eV of the Fermi level it is lowest (0.23) at the upper end of that range.", "The rest of the states lies in shells that aren't named, such as most elements' outer s, or in no orbital, as between the atoms. At the Fermi level it is so large that the named shells are a poor description. Most metals' empty p shells aren't projected on, so their neighbours' counts and shares take in part of that weight."]}, "run_times": {"this_property": ["Our DFT code, r²SCAN single point with density of states (9 atoms, 500 k-points, 2,916-point k-mesh for the density of states): 46 s on 16 vCPUs (AMD EPYC)."]}}